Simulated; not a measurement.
{"formula": "LaNiO2", "space_group": "P4/mmm", "property": "the elastic constants, and the bulk, shear and Young's moduli", "method": {"name": "small strains, starting from the crystal as relaxed in r²SCAN+D4", "program": "our DFT code", "run_in": "r²SCAN+D4", "as_run": ["Our DFT code strained the relaxed crystal, in r²SCAN+D4."], "in_general": "The cell is strained slightly along each independent direction, its atoms are relaxed, and the elastic constants are read from the stresses, in the ground state's own method and magnetic order. The moduli are Hill's means for a dense polycrystal at 0 K. They say how a perfect crystal gives at first, and nothing of when it yields or breaks. Our DFT code, VASP or ABINIT gives the forces and stresses, and our own scripts fit the constants to them. Outside our DFT code they also relax the atoms, and they correct VASP's stress for its cutoff.", "caveats": ["The ground state's runs didn't search the filling of the open d or f shell, so a state of lower energy, perhaps with a gap, may have been missed."]}, "notes": ["Our DFT code strained the relaxed crystal, in r²SCAN+D4."], "values": {"bulk_modulus_in_GPa": 162, "shear_modulus_in_GPa": 75, "Young's_modulus_in_GPa": 195}, "structure": {"cell": {"a": 3.947, "c": 3.346}, "sites": [["La", "1a", 0, 0, 0], ["Ni", "1d", 0.5, 0.5, 0.5], ["O", "2e", 0, 0.5, 0.5]], "relaxed_in": "r²SCAN+D4", "starting_structure": "a calculated one from the Materials Project"}, "notes_on_the_results": {"notes": ["Elastic constants in GPa (atoms relaxed under strains of about 2%, x along a and y in the plane of a and b): C₁₁ = 328, C₁₂ = 143, C₁₃ = 70.4, C₃₃ = 264, C₄₄ = 48.5, C₆₆ = 91.1.", "A polycrystal, by Hill's mean: bulk modulus 162 GPa, shear modulus 74.9 GPa, Young's modulus 195 GPa, Poisson's ratio 0.30.", "A scan of these strained cells with the program dftd4 found no sharp step in D4."]}, "run_times": {"this_calculation": ["Our DFT code, r²SCAN+D4 relaxation in a fixed cell for the elastic constants, 5 runs (8 atoms, 2,880 k-points, spin-polarised, 1 step): 83 s to 6.2 min each on 16 vCPUs, summing to 17 min.", "dftd4, D4 dispersion coefficients under strain (8 atoms): 1 s on 4 vCPUs (Intel Xeon).", "Together these used 4.5 vCPU-hours."]}}